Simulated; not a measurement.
{"formula": "LaSbF8", "space_group": "P2_1/m", "property": "band gap", "method": {"name": "HSE06, without phonons or spin–orbit coupling, but for the values that name the coupling", "program": "dft"}, "notes": ["The change that spin–orbit coupling makes to the gap is from HSE06 made self-consistent with it."], "values": {"band_gap_eV": 6.42, "gap_type": "direct", "valence_top_at": "Γ", "conduction_bottom_at": "Γ", "least_direct_gap_eV": 6.42, "band_gap_with_spin_orbit_eV": 6.41, "least_direct_gap_with_spin_orbit_eV": 6.41}, "structure": {"cell": {"a": 6.434, "b": 6.782, "c": 7.307, "beta": 105.86}, "sites": [["La", "2e", 0.0855, 0.25, 0.415], ["Sb", "2e", 0.6945, 0.25, 0.8082], ["F", "2e", 0.4591, 0.25, 0.9086], ["F", "2e", 0.5089, 0.25, 0.5567], ["F", "2e", 0.8826, 0.25, 0.0611], ["F", "2e", 0.9497, 0.25, 0.7239], ["F", "4f", 0.1967, 0.5255, 0.6045], ["F", "4f", 0.2839, 0.0296, 0.2035]], "relaxed_in": "r²SCAN", "starting_structure": "a guess, made by putting other elements into another crystal's structure, and relaxing or resizing it with learned potentials"}, "ground_state": {"method": "r²SCAN", "program": "dft", "energy_above_hull_meV_per_atom": 0, "band_gap_eV": 5.07, "band_gap_with_spin_orbit_eV": 5.07, "magnetic_order": "none"}, "notes_on_the_results": {"on_the_method": {"known_error": "In our tests on 19 halides to which it gave over 6 eV, HSE06 was 2 eV narrower than the measured gap on average."}}, "run_times": {"this_property": ["HSE06 single point with band energies (20 atoms, 3×3×3 k-mesh, bands at 7 k-points): 83 s on 16 vCPUs (Intel Xeon).", "HSE06 single point (20 atoms, 18 k-points): 14 s on 16 vCPUs (AMD EPYC).", "HSE06+SOC single point (20 atoms, 18 k-points): 82 s on 16 vCPUs (AMD EPYC).", "Together these used 48 vCPU-minutes."]}}